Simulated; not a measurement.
{"formula": "Ca8Pd2Au3", "space_group": "Cmmm", "property": "electric field gradients and quadrupole couplings", "method": {"name": "r²SCAN", "program": "our DFT code", "known_error": "These runs use's own PAW data, which differ from the ground state's."}, "notes": ["The gradients are for atoms at rest. Vzz is the tensor's principal value of largest size. A coupling is the size of eQVzz/h, for the isotope's tabulated quadrupole moment Q (Stone, IAEA, INDC(NDS)-0833, 2021). A site's number counts its element's sites in the structure's order.", "Spin–orbit coupling is left out, which can move the gradients at and beside Au. In our tests it moved some heavy elements' by next to nothing, and Bi's in Bi₂Se₃ by over half."], "caution": "Some of these results are doubtful; see the notes after them.", "structure": {"cell": {"a": 10.09, "b": 14.15, "c": 5.051}, "sites": [["Ca", "4i", 0, 0.1274, 0], ["Ca", "4i", 0, 0.3749, 0], ["Ca", "8q", 0.2492, 0.1259, 0.5], ["Pd", "4j", 0, 0.2523, 0.5], ["Au", "2c", 0.5, 0, 0.5], ["Au", "4g", 0.2466, 0, 0]], "relaxed_in": "r²SCAN", "starting_structure": "a calculated one from the Alexandria database"}, "values": {"sites": {"Ca1": {"Vzz_1e21_V_per_m2": 0.21, "asymmetry": 0.61, "isotope": "43Ca", "quadrupole_coupling_size_MHz": 0.209, "highest_NQR_line_MHz": 0.043}, "Ca2": {"Vzz_1e21_V_per_m2": -1.83, "asymmetry": 0.61, "isotope": "43Ca", "quadrupole_coupling_size_MHz": 1.81, "highest_NQR_line_MHz": 0.372}, "Ca3": {"Vzz_1e21_V_per_m2": -1.7, "asymmetry": 0.23, "isotope": "43Ca", "quadrupole_coupling_size_MHz": 1.68, "highest_NQR_line_MHz": 0.358}, "Pd": {"Vzz_1e21_V_per_m2": -2.17, "asymmetry": 0.04, "isotope": "105Pd", "quadrupole_coupling_size_MHz": 34.6, "highest_NQR_line_MHz": 10.4}, "Au1": {"Vzz_1e21_V_per_m2": 3.55, "asymmetry": 0.85, "Vzz_axis": "along b", "isotope": "197Au", "quadrupole_coupling_size_MHz": 46.9, "highest_NQR_line_MHz": 26.1}, "Au2": {"Vzz_1e21_V_per_m2": 4.93, "asymmetry": 0.6, "Vzz_axis": "along b", "isotope": "197Au", "quadrupole_coupling_size_MHz": 65.2, "highest_NQR_line_MHz": 34.5}}}, "ground_state": {"method": "r²SCAN", "program": "our DFT code", "energy_above_hull_meV_per_atom": 66, "magnetic_order": "none"}, "notes_on_the_results": {"notes": ["At Au1, a coarser mesh of k-points changes the gradient by 6%.", "At Au2, a coarser mesh of k-points changes the gradient by 9%.", "By Löwdin's projections in our DFT code, Au1's d orbitals hold 9.68 electrons, and dxy + dx²−y² − (dxz + dyz)/2 − dz² is 0.00, with z along the axis of Vzz; Au2's d orbitals hold 9.69 electrons, and dxy + dx²−y² − (dxz + dyz)/2 − dz² is 0.00, with z along the axis of Vzz. These counts move charge from anions to cations, so they compare only between sites with like neighbours, and to about 0.03 electron. A positive imbalance makes Vzz more positive, but uneven p orbitals, which aren't counted, often outweigh it.", "The gradient at Pd is what is left of large parts that cancel. In our repeats of gradients over 0.3 × 10²¹ V/m² that passed our other checks, our DFT code's and VASP's sizes differed by over a quarter at 3 of 36 sites of Pd.", "The gradient at Au1 and Au2 is less sure than the known error says. Those of linear gold(I) were 11 to 38% too small, and those of square-planar gold(III) up to 1.9 mm/s off, most of all where the measured one is near zero.", "At Ca1, Ca2, Ca3 and Pd, a coarser mesh of k-points may change the gradient by up to a quarter, or by 0.04 × 10²¹ V/m² where it is small.", "Where the asymmetry is near 1, Vzz's sign and axis say little."]}, "run_times": {"this_property": ["Our DFT code, r²SCAN single point with electric field gradients (13 atoms, 540 k-points): 1.8 min on 4 vCPUs (Intel Xeon).", "Our DFT code, r²SCAN single point with electric field gradients on a coarser k-mesh as a check (13 atoms, 250 k-points): 44 s on 4 vCPUs (Intel Xeon).", "Our DFT code, r²SCAN single point (13 atoms, 250 k-points): 22 s on 16 vCPUs (Intel Xeon).", "Together these used 16 vCPU-minutes."]}}